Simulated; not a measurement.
{"formula": "Nb3Ni3Rh2", "space_group": "Pmmm", "property": "relaxed structure and formation energy", "method": {"name": "r²SCAN", "program": "dft", "known_error": "On alloys and other crystals with few anions or none in our tests, it missed measured formation enthalpies by 0.05 eV per atom and volumes by 1.5% on average. Its competing phases and elements may have used any of our builds. Put on one zero, their energies agreed within 0.13 meV per atom in nine of ten, but about one magnetic run in fifty ended in another state."}, "notes": ["A learned potential took the relaxation's first steps, and DFT finished it. No distortion of lower symmetry was looked for, except any that an order of spins or orbitals brings, so the crystal may be unstable against one.", "The hull is built from a list of measured and predicted phases of these elements, in the same method. Most of those were relaxed by a learned potential and then loosely by DFT, which in a few left the potential's cell as it was.", "In our tests the cohesive energies of 22 transition metals missed by 0.4 eV per atom on average, and a compound carries its elements' errors in proportion.", "The states at the Fermi level are averaged over about 0.1 eV.", "A label such as Nb1 counts that element's sites, in the structure's order.", "The formation energy is relative to bcc Nb, ferromagnetic fcc Ni and fcc Rh.", "Our list of phases has no other structure of this formula, so none was compared."], "values": {"formation_energy_eV_per_atom": -0.292, "energy_above_hull_meV_per_atom": 75, "cohesive_energy_eV_per_atom": 5.81, "band_gap_eV": 0.0, "states_at_fermi_level_per_eV_per_atom": 0.81, "unenhanced_sommerfeld_coefficient_mJ_per_K2_per_mol_of_atoms": 1.9, "density_g_per_cm3": 9.83, "volume_Å3_per_atom": 13.94, "magnetic_order": "none", "dimensions_of_bonding": 3, "is_polar": false, "nearest_neighbours_Å": {"Ni–Rh": 2.63, "Nb–Ni": 2.64}, "neighbours": {"Nb1": "4 Ni at 2.67 Å, 4 Nb at 2.79 Å and 4 Rh at 2.81 Å [cuboctahedron]", "Nb2": "6 Ni (2 at 2.64, 2 at 2.65 and 2 at 2.79 Å), 4 Rh at 2.67 Å and 2 Nb at 2.79 Å [cuboctahedron]", "Ni1": "4 Rh at 2.64 Å, 4 Nb at 2.64 Å and 4 Ni at 2.67 Å [cuboctahedron]", "Ni2": "8 Nb (4 at 2.67 and 4 at 2.79 Å) and 4 Rh at 2.80 Å [cuboctahedron]", "Ni3": "4 Rh at 2.63 Å, 4 Nb at 2.65 Å and 4 Ni at 2.67 Å [cuboctahedron]", "Rh": "6 Ni (2 at 2.63, 2 at 2.64 and 2 at 2.80 Å) and 6 Nb (4 at 2.67 and 2 at 2.81 Å) [cuboctahedron]"}, "shortest_distances_of_other_pairs_Å": {"Rh–Rh": 3.67}, "lowest_mixture_of_other_formulas": [{"formula": "NbNi3", "space_group": "Pmmn", "share_of_atoms": 0.5, "formation_energy_eV_per_atom": -0.281, "structure_is_from": "the Materials Project"}, {"formula": "NbRh", "space_group": "P4/mmm", "share_of_atoms": 0.5, "formation_energy_eV_per_atom": -0.452, "structure_is_from": "the Materials Project"}], "energy_above_that_mixture_meV_per_atom": 75}, "structure": {"cell": {"a": 3.768, "b": 3.786, "c": 7.82}, "sites": [["Nb", "1a", 0, 0, 0], ["Nb", "2s", 0.5, 0, 0.2626], ["Ni", "1c", 0, 0, 0.5], ["Ni", "1f", 0.5, 0.5, 0], ["Ni", "1h", 0.5, 0.5, 0.5], ["Rh", "2r", 0, 0.5, 0.2651]], "relaxed_in": "r²SCAN", "before_relaxation": {"source": "a calculated one from the Alexandria database", "space_group": "Pmmm", "cell": {"a": 3.821, "b": 3.832, "c": 7.861}, "sites": [["Nb", "1a", 0, 0, 0], ["Nb", "2s", 0.5, 0, 0.2611], ["Ni", "1c", 0, 0, 0.5], ["Ni", "1f", 0.5, 0.5, 0], ["Ni", "1h", 0.5, 0.5, 0.5], ["Rh", "2r", 0, 0.5, 0.2646]]}}, "notes_on_the_results": {"notes": ["Weak moments appear on a coarse mesh of k-points, but not on the finest."]}, "run_times": {"relaxation_and_ground_state": ["The learned potential PET-OMat, first guess at the structure, which DFT may not use (8 atoms): 7 s on 4 vCPUs (AMD EPYC).", "r²SCAN single point, 20 runs (8 atoms): from 14 s (294 k-points, light settings) to 77 s (294 k-points, spin-polarised, light settings) on 4 vCPUs (Intel Xeon), summing to 12 min.", "r²SCAN single point, 7 runs (spin-polarised): from 10 s (16 atoms, 147 k-points, light settings) to 17 s (8 atoms, 800 k-points) on 16 vCPUs (AMD EPYC), summing to 95 s.", "r²SCAN relaxation (8 atoms, 360 k-points, spin-polarised, 5 steps): 16 s on 16 vCPUs (AMD EPYC).", "r²SCAN single point with band energies (8 atoms, 384 k-points, bands at 304 k-points): 8 s on 16 vCPUs (AMD EPYC).", "Together these used 81 vCPU-minutes."]}}